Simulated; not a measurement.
{"film": "amorphous InGaZnO₄", "atoms_in_a_cell": {"In": 24, "Ga": 24, "Zn": 24, "O": 96}, "method": "Plane-wave PAW calculations in our DFT code, on periodic amorphous cells of about 72 metal atoms, which a learned potential quenched and r²SCAN relaxed. The other methods are single points there, and the nuclei are at rest. DD-PBE0 has 1/ε∞ of exact exchange, and HISS is a double range-separated hybrid. DD-RSH-CAM has Thomas and Fermi's range here, counting the d shells, which isn't fitted to ε(q) as the published method's is. In the gaps that share is 0.276 and that range 1.28 Å⁻¹, while for ε∞ DD-PBE0's share is 1.11 over r²SCAN's ε∞ of the cell. The structures are from the one k-point (¼, ¼, ¼), and the levels and masses from a 2×2×2 mesh that includes Γ. Permittivities are by perturbation theory, with the field on a shifted 2×2×2 mesh. The middle of the smooth cutoff is at 540 eV, or 510 in the hybrids and 570 in TASK, and the ageing's trials were at 330.", "film's_making": "The film is modelled by 8 cubic, periodic and stoichiometric cells of 168 atoms, with no surface and no hydrogen of their own. A learned potential cooled each from a melt, at 10 K/ps from 1,900 to 700 K, at no pressure. r²SCAN relaxed the cells to zero pressure, though a cube keeps a shear stress of about 1 GPa, and aged them: it put a vacancy (neutral, and +2) or a proton at each O, or a hydride beside each metal atom, relaxed, undid that and relaxed again, and kept any form that was over 0.04 eV lower with no O–O or metal–metal bond. A wider search can still find lower ones. A sputtered or ALD film isn't made so, and its structure may differ.", "definitions": "The gap is from the highest filled level to the lowest empty one. The former is a localised tail state, so it isn't a Tauc gap. An edge's zero is the electrostatic potential within 0.5 Å of the O nuclei, less the free atom's, as a mean. It depends on the PAW datasets, so only changes between films in one method mean anything. Those aren't band offsets, since the zero moves with O's neighbours, as a core level does. The mass is the mean of three at the conduction band's minimum, with no carriers. The ions' part is harmonic and at fixed strain, and one soft mode can raise it greatly, so a film's is its cells' median. A metal atom is bonded to each O within 2.65 Å for In, 2.4 for Ga and 2.5 for Zn. The number of atoms that a state is spread over is the inverse of the sum of their shares' squares. Bragg strength is the mean of the three largest |⟨exp(ik·r)⟩|², and crystal-like atoms are counted by Steinhardt's q₆, each for the more ordered of the cations and the anions. A cell that passed 0.35 or 25% was dropped.", "known_errors": "In one cell of InGaZnO₄, Γ alone gave gaps within 0.05 eV (1.1%) of this mesh's in r²SCAN, TASK, HSE06, PBE0, DD-RSH-CAM and G₀W₀, and finer meshes raised r²SCAN's ε∞ by 0.4%. G₀W₀'s gap there, at Γ, was 21% wider from HSE06 than from r²SCAN. Before any ageing, eight cells of InGaZnO₄ that were three times as large had mean gaps at Γ 11 ± 4% narrower in r²SCAN and 7 ± 2% in HSE06 than eight of this size (with standard errors). So the gap isn't converged in size, probably since a larger cell holds a deeper tail state. In r²SCAN those cells were 1.3 ± 0.8% denser, and their mean bonds 0.1 to 0.2% longer. For ten cells drawn at random across the films, r²SCAN in VASP (at 600 eV, with its own PAW datasets) gave gaps at Γ 1.2 to 2.7% narrower than our DFT code's, and pressures of 0.8 to 1.1 GPa, which our DFT code's stiffnesses turn into 0.8 to 1.2% more volume. With harder datasets, at 750 eV and Γ alone, one of them had −0.6 GPa.", "lab_check": "Against measured films, r²SCAN's densities of InGaZnO₄, In₂O₃ and Ga₂O₃ were 2.3% off and the peaks of six bond lengths 0.9% (root mean squares), within our bars of 5 and 2%. Ten measured gaps, of eight compositions from In:Ga:Zn 1:0:1 to Ga₂O₃, were compared with the nearest of ours. On average HSE06's were 21% too narrow, which misses our bar of 15%, r²SCAN's 56%, TASK's 25% and those of G₀W₀ on r²SCAN 6%, while HISS's were 8% too wide, DD-PBE0's 9% and DD-RSH-CAM's 34%. A measured gap is an extrapolated onset, which leaves out the tail states that set these. HSE06's changes with composition were off by 18% of the measured changes (0.14 eV), within our bar of 50%. With no bar set, for InGaZnO₄ and Ga₂O₃ the root of DD-PBE0's ε∞ was 3 to 5% under the refractive index at 620 to 980 nm, and that ε∞ with the ions' part was 1 and 10% over the static permittivity. The masses and edges weren't checked.", "cell": 5, "structure_in_r²SCAN": {"cube's_side_Å": 12.8387, "positions_Å": ["In 0.793 5.220 3.592", "In 2.999 2.823 3.646", "In 0.133 12.407 6.195", "In 12.534 3.223 6.326", "In 12.673 12.607 0.165", "In 8.046 7.393 10.174", "In 6.082 5.469 12.194", "In 6.990 3.945 9.324", "In 1.230 5.096 11.625", "In 6.577 12.226 0.348", "In 3.070 8.187 7.351", "In 6.293 3.816 3.703", "In 1.629 2.381 0.831", "In 2.419 4.604 8.310", "In 8.110 11.311 10.080", "In 10.964 10.078 5.539", "In 0.813 7.676 0.700", "In 4.797 3.038 6.639", "In 9.987 2.282 8.480", "In 8.491 8.201 0.685", "In 6.219 9.932 2.479", "In 9.495 1.229 11.395", "In 6.159 6.085 6.417", "In 0.185 2.157 10.659", "Ga 3.425 5.232 1.597", "Ga 6.229 9.477 11.775", "Ga 4.753 6.723 9.383", "Ga 6.828 0.860 7.668", "Ga 2.062 1.248 7.888", "Ga 3.307 11.124 7.675", "Ga 1.063 7.550 9.616", "Ga 1.713 12.446 2.935", "Ga 2.442 0.050 10.895", "Ga 3.093 8.156 2.835", "Ga 8.291 0.742 3.239", "Ga 8.756 5.664 4.187", "Ga 3.576 5.777 4.951", "Ga 10.853 6.640 11.772", "Ga 12.767 6.496 6.790", "Ga 5.231 2.763 0.873", "Ga 10.641 3.190 3.699", "Ga 3.521 7.606 12.257", "Ga 11.388 11.840 9.589", "Ga 8.431 3.325 6.266", "Ga 0.252 9.744 7.868", "Ga 7.093 11.463 5.682", "Ga 11.767 4.993 9.210", "Ga 3.865 2.895 10.930", "Zn 9.328 6.062 7.381", "Zn 5.995 9.725 8.290", "Zn 5.079 8.986 5.151", "Zn 9.771 0.676 5.729", "Zn 2.244 10.270 4.893", "Zn 3.091 10.565 0.477", "Zn 9.405 11.561 0.873", "Zn 10.511 8.751 8.919", "Zn 10.890 9.748 11.660", "Zn 9.310 8.450 3.707", "Zn 11.372 2.788 0.596", "Zn 8.039 8.716 6.701", "Zn 3.542 9.800 10.195", "Zn 11.608 9.992 1.730", "Zn 5.348 12.648 10.027", "Zn 6.082 6.746 2.700", "Zn 10.882 5.983 1.982", "Zn 4.241 12.801 2.263", "Zn 0.760 9.962 11.243", "Zn 4.176 0.029 5.393", "Zn 12.799 8.141 3.822", "Zn 9.182 4.169 11.396", "Zn 11.694 0.406 2.979", "Zn 8.397 3.616 1.487", "O 3.209 11.912 3.958", "O 8.998 9.498 5.237", "O 6.133 8.174 6.552", "O 5.846 12.755 6.419", "O 1.372 0.765 9.514", "O 2.446 11.115 11.358", "O 10.083 6.707 3.583", "O 7.550 2.365 2.859", "O 9.459 2.871 12.796", "O 11.308 9.347 3.530", "O 9.813 6.546 0.454", "O 6.114 11.429 11.352", "O 7.763 5.364 10.821", "O 12.151 11.403 11.274", "O 6.686 3.764 0.417", "O 7.975 12.299 1.961", "O 10.055 8.035 10.863", "O 9.929 9.705 0.558", "O 4.211 5.055 6.713", "O 3.694 10.037 6.228", "O 1.432 0.958 12.126", "O 12.547 11.547 8.229", "O 7.107 10.005 0.538", "O 0.974 7.739 7.682", "O 8.406 1.571 6.990", "O 0.550 5.759 9.722", "O 1.675 9.077 3.505", "O 11.218 11.932 1.561", "O 11.441 8.978 7.231", "O 0.103 6.654 5.019", "O 0.611 10.364 5.995", "O 10.034 10.524 9.821", "O 6.684 3.763 5.769", "O 8.208 12.673 4.826", "O 0.217 3.479 12.379", "O 7.423 10.594 7.305", "O 6.097 10.580 4.430", "O 0.683 1.489 6.715", "O 2.836 6.320 3.056", "O 0.716 4.790 7.152", "O 10.275 0.459 9.483", "O 10.502 4.017 2.065", "O 5.352 3.887 10.664", "O 7.618 8.213 2.604", "O 12.340 3.625 4.284", "O 2.337 4.367 4.836", "O 3.993 1.030 10.647", "O 12.643 8.959 9.723", "O 0.356 12.750 4.070", "O 4.375 1.955 4.916", "O 7.053 7.635 12.095", "O 4.788 11.183 1.407", "O 2.441 6.090 0.142", "O 4.426 9.235 11.918", "O 6.002 2.431 8.194", "O 7.138 9.380 10.069", "O 8.182 6.339 5.803", "O 10.989 12.100 5.762", "O 8.862 7.736 8.280", "O 2.057 8.189 11.066", "O 6.231 5.933 8.602", "O 4.578 8.515 8.896", "O 10.126 1.385 3.615", "O 1.928 4.039 2.098", "O 1.529 11.653 1.297", "O 2.136 9.913 8.482", "O 8.601 12.329 12.021", "O 5.375 5.723 4.347", "O 5.447 0.984 1.113", "O 4.559 11.183 8.991", "O 3.411 7.510 5.471", "O 2.653 1.209 2.379", "O 2.992 6.491 8.820", "O 10.689 2.370 6.506", "O 4.589 3.660 2.445", "O 2.237 3.659 10.326", "O 3.108 2.711 7.848", "O 7.597 5.229 2.804", "O 4.593 6.529 11.178", "O 10.626 5.211 10.626", "O 4.984 6.180 1.102", "O 11.525 1.280 11.865", "O 12.600 6.518 12.206", "O 3.608 3.093 12.798", "O 2.750 8.567 0.989", "O 9.339 3.976 4.780", "O 8.719 4.227 7.864", "O 11.238 5.926 7.702", "O 12.737 6.677 2.304", "O 11.929 3.148 9.101", "O 2.779 12.684 6.921", "O 8.678 2.698 10.098", "O 12.627 9.380 0.146", "O 7.125 0.089 9.285", "O 12.615 1.542 1.578", "O 4.870 8.444 3.171"], "greatest_shear_stress_from_being_held_cubic_GPa": 0.9}, "network_in_r²SCAN": {"percent_of_atoms_by_their_number_of_bonds": {"In": {"4": 4, "5": 50, "6": 46}, "Ga": {"4": 75, "5": 21, "6": 4}, "Zn": {"4": 54, "5": 42, "6": 4}, "O": {"3": 45, "4": 55}}, "bonds'_quartiles_Å": {"In–O": [2.097, 2.149, 2.219], "Ga–O": [1.835, 1.865, 1.908], "Zn–O": [1.959, 2.024, 2.101]}, "percent_of_linked_polyhedra_that_share": {"a corner": 80, "an edge": 20, "a face": 0}, "radius_of_a_cell's_widest_void_to_the_nuclei_Å": 2.7, "Bragg_strength": 0.15, "percent_of_crystal-like_atoms": 2, "mean_Bader_charges_e": {"In": 1.94, "Ga": 1.94, "Zn": 1.32, "O": -1.3}}, "edge_states_in_HSE06": {"highest_filled": {"atoms_that_it_is_spread_over": 7, "percent_on": {"In": 1, "Ga": 1, "Zn": 16, "O": 82}}, "lowest_empty": {"atoms_that_it_is_spread_over": 153, "percent_on": {"In": 22, "Ga": 13, "Zn": 14, "O": 51}}}, "warnings_on_these_values": ["permittivities: soft_polar_mode"], "values": {"gap, in eV": {"r²SCAN": 1.36, "TASK": 2.3, "HSE06": 2.48, "HISS": 3.39, "DD-PBE0": 3.43, "DD-RSH-CAM": 4.24, "G₀W₀ on r²SCAN": 2.97}, "valence edge against a reference at the O atoms, in eV": {"r²SCAN": -10.12, "TASK": -10.58, "HSE06": -10.95, "HISS": -11.95, "DD-PBE0": -11.55, "DD-RSH-CAM": -12.37}, "conduction edge against a reference at the O atoms, in eV": {"r²SCAN": -8.76, "TASK": -8.28, "HSE06": -8.46, "HISS": -8.56, "DD-PBE0": -8.11, "DD-RSH-CAM": -8.13}, "electron's effective mass, in m₀": {"r²SCAN": 0.231, "TASK": 0.286, "HSE06": 0.257}, "optical permittivity ε∞": {"r²SCAN": 4.07, "DD-PBE0": 3.66}, "ions' part of the static permittivity": {"r²SCAN": 9.4}, "density, in g/cm³": {"r²SCAN": 5.91}, "mean In–O bond, in Å": {"r²SCAN": 2.172}, "mean Ga–O bond, in Å": {"r²SCAN": 1.888}, "mean Zn–O bond, in Å": {"r²SCAN": 2.043}, "mean number of bonds of In": {"r²SCAN": 5.42}, "mean number of bonds of Ga": {"r²SCAN": 4.29}, "mean number of bonds of Zn": {"r²SCAN": 4.5}, "mean number of bonds of O": {"r²SCAN": 3.55}}, "ageing_in_r²SCAN": {"trials": 360, "of_which_lowered_the_cell": 0, "lower_forms_taken": 0, "each_cell's_fall_in_energy_eV": [0.0], "like_trials_afterwards_at_random_sites": 24, "falls_of_over_0.04_eV_in_those": []}, "note_on_the_runs": "A run of the ageing, or of its test, holds dozens to hundreds of relaxations, of which only the longest gives the steps and atoms below. A figure in a warning there is one run's.", "run_times": ["anneals by molecular dynamics, and relaxations with a learned potential, and not DFT, 7 runs (168 atoms): 95 to 1,214 s each on one shared H100.", "r²SCAN relaxation of the atoms and the volume, in our DFT code (168 atoms): 11 s on one H200.", "r²SCAN relaxations that age the cell, in our DFT code (167 atoms): 1,201 s on one H200.", "permittivities by perturbation theory, in r²SCAN and then DD-PBE0, in our DFT code (168 atoms): 166 s on one H200.", "single points in r²SCAN, TASK, HSE06, HISS, DD-PBE0, DD-RSH-CAM, with the search for lower states, in our DFT code (168 atoms): 186 s on one H200.", "G₀W₀ on r²SCAN, in our DFT code (168 atoms): 45 s on one H200.", "effective masses by perturbation theory, in r²SCAN, TASK and HSE06, in our DFT code (168 atoms): 28 s on one H200.", "r²SCAN relaxations that test the cell's ageing, in our DFT code (167 atoms): 96 s on one H200."]}